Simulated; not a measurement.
{"series": "Ge on As in GaAs", "what_changes": "the dopant's concentration, and with it the shape of its ordered array", "about": "These values are gathered from the members' own records, and the series may have further members that aren't given here. A pair of members is compared in the methods that have both. The methods disagree on it if two put it in opposite orders, each by more than any stated margin, and it's otherwise too close to tell if one is within that margin. Signs are counted likewise. A percentage is null where the mean size is within the margin. Agreement between methods doesn't show that they're right.", "quantities": [{"quantity": "free electrons for each dopant, with holes negative", "methods_and_checks": ["Plane-wave PAW calculations in VASP 6.6.1 (our patched build) of ordered supercells with the undoped lattice, on r²SCAN's structures (with rVV10 in a layered host), with no spin–orbit coupling. Our own script unfolds their bands onto the host's."], "members": [{"member": "1.56% of the As sites (3.4×10²⁰ cm⁻³)", "r²SCAN": -1.0, "TASK": -1.0, "LAK": -1.0}, {"member": "3.12% of the As sites (6.9×10²⁰ cm⁻³)", "HSE06": -1.0, "r²SCAN": -1.0, "TASK": -1.0, "LAK": -1.0}, {"member": "3.7% of the As sites (8.1×10²⁰ cm⁻³)", "HSE06": -1.0, "r²SCAN": -1.0, "TASK": -1.0, "LAK": -1.0}, {"member": "6.25% of the As sites (1.4×10²¹ cm⁻³)", "HSE06": -1.0, "r²SCAN": -1.0, "TASK": -1.0, "LAK": -1.0}], "agreement": {"margin": 0.15, "all methods": {"on_each_member's_sign": {"agree": 4, "disagree": 0}, "on_each_pair's_order": {"agree": 0, "disagree": 0, "too_close_to_tell": 6}}, "TASK against r²SCAN": {"on_each_member's_sign": {"agree": 4, "disagree": 0}, "on_each_pair's_order": {"agree": 0, "disagree": 0, "too_close_to_tell": 6}, "mean_difference": 0.0, "mean_absolute_difference_as_percent_of_the_mean_size": 0.0, "mean_absolute_difference_in_changes_between_members_as_percent_of_their_mean_size": null}, "LAK against r²SCAN": {"on_each_member's_sign": {"agree": 4, "disagree": 0}, "on_each_pair's_order": {"agree": 0, "disagree": 0, "too_close_to_tell": 6}, "mean_difference": 0.0, "mean_absolute_difference_as_percent_of_the_mean_size": 0.0, "mean_absolute_difference_in_changes_between_members_as_percent_of_their_mean_size": null}, "HSE06 against r²SCAN": {"on_each_member's_sign": {"agree": 3, "disagree": 0}, "on_each_pair's_order": {"agree": 0, "disagree": 0, "too_close_to_tell": 3}, "mean_difference": 0.0, "mean_absolute_difference_as_percent_of_the_mean_size": 0.0, "mean_absolute_difference_in_changes_between_members_as_percent_of_their_mean_size": null}}}, {"quantity": "the change in the gap between the host's band edges, at the undoped lattice, in eV", "methods_and_checks": ["Plane-wave PAW calculations in VASP 6.6.1 (our patched build) of ordered supercells with the undoped lattice, on r²SCAN's structures (with rVV10 in a layered host), with no spin–orbit coupling. Our own script unfolds their bands onto the host's. None of these functionals has the carriers' dynamical screening, which narrows a real doped crystal's gap, and only the hybrid has part of their exchange. The gap's narrowing by carriers missed our check: for Si in β-Ga₂O₃ and Zn in GaAs, HSE06 gave only about 12% of that inferred from measurements, and the meta-GGAs about 5%. For 11 isovalent dopants in tetrahedral hosts and In₂O₃, HSE06's change of gap, with the lattice free, always had the measured sign, and a median error of 0.02 eV, or 18% (15 to 34% in the meta-GGAs). It missed our check on the differences between one host's dopants. The array's shape matters. For 147 dopants in two shapes of cell, scaled to one concentration, r²SCAN's change of gap differed by a median of 0.012 eV (28% of it), and for one in ten by over 0.04 eV, or more than its own size. The edges are the host's own, at Γ and at Γ, and each is the mean of any states that the dopant splits, at one k-point of the cell. Its own states, a split-off one or another valley may lie further into the gap."], "members": [{"member": "1.56% of the As sites (3.4×10²⁰ cm⁻³)", "r²SCAN": -0.041, "TASK": -0.052, "LAK": -0.054}, {"member": "3.12% of the As sites (6.9×10²⁰ cm⁻³)", "HSE06": -0.071, "r²SCAN": -0.045, "TASK": -0.067, "LAK": -0.066}, {"member": "3.7% of the As sites (8.1×10²⁰ cm⁻³)", "HSE06": -0.121, "r²SCAN": -0.082, "TASK": -0.1, "LAK": -0.106}, {"member": "6.25% of the As sites (1.4×10²¹ cm⁻³)", "HSE06": -0.076, "r²SCAN": -0.051, "TASK": -0.062, "LAK": -0.08}], "agreement": {"margin": 0.01, "all methods": {"on_each_member's_sign": {"agree": 4, "disagree": 0}, "on_each_pair's_order": {"agree": 3, "disagree": 0, "too_close_to_tell": 3}}, "TASK against r²SCAN": {"on_each_member's_sign": {"agree": 4, "disagree": 0}, "on_each_pair's_order": {"agree": 3, "disagree": 0, "too_close_to_tell": 3}, "mean_difference": -0.0155, "mean_absolute_difference_as_percent_of_the_mean_size": 28.3, "mean_absolute_difference_in_changes_between_members_as_percent_of_their_mean_size": 31.0}, "LAK against r²SCAN": {"on_each_member's_sign": {"agree": 4, "disagree": 0}, "on_each_pair's_order": {"agree": 3, "disagree": 0, "too_close_to_tell": 3}, "mean_difference": -0.0217, "mean_absolute_difference_as_percent_of_the_mean_size": 39.7, "mean_absolute_difference_in_changes_between_members_as_percent_of_their_mean_size": 39.5}, "HSE06 against r²SCAN": {"on_each_member's_sign": {"agree": 3, "disagree": 0}, "on_each_pair's_order": {"agree": 2, "disagree": 0, "too_close_to_tell": 1}, "mean_difference": -0.03, "mean_absolute_difference_as_percent_of_the_mean_size": 50.6, "mean_absolute_difference_in_changes_between_members_as_percent_of_their_mean_size": 37.8}}}, {"quantity": "the change in the gap once the lattice is free, in eV", "methods_and_checks": ["Plane-wave PAW calculations in VASP 6.6.1 (our patched build) of ordered supercells with the undoped lattice, on r²SCAN's structures (with rVV10 in a layered host), with no spin–orbit coupling. Our own script unfolds their bands onto the host's. None of these functionals has the carriers' dynamical screening, which narrows a real doped crystal's gap, and only the hybrid has part of their exchange. The gap's narrowing by carriers missed our check: for Si in β-Ga₂O₃ and Zn in GaAs, HSE06 gave only about 12% of that inferred from measurements, and the meta-GGAs about 5%. For 11 isovalent dopants in tetrahedral hosts and In₂O₃, HSE06's change of gap, with the lattice free, always had the measured sign, and a median error of 0.02 eV, or 18% (15 to 34% in the meta-GGAs). It missed our check on the differences between one host's dopants. The array's shape matters. For 147 dopants in two shapes of cell, scaled to one concentration, r²SCAN's change of gap differed by a median of 0.012 eV (28% of it), and for one in ten by over 0.04 eV, or more than its own size. The edges are the host's own, at Γ and at Γ, and each is the mean of any states that the dopant splits, at one k-point of the cell. Its own states, a split-off one or another valley may lie further into the gap. To that is added the undoped host's change of gap, in r²SCAN, under the strain that would free the doped cell."], "members": [{"member": "1.56% of the As sites (3.4×10²⁰ cm⁻³)", "r²SCAN": -0.043, "TASK": -0.054, "LAK": -0.056}, {"member": "3.12% of the As sites (6.9×10²⁰ cm⁻³)", "HSE06": -0.076, "r²SCAN": -0.051, "TASK": -0.072, "LAK": -0.072}, {"member": "3.7% of the As sites (8.1×10²⁰ cm⁻³)", "HSE06": -0.127, "r²SCAN": -0.089, "TASK": -0.107, "LAK": -0.112}, {"member": "6.25% of the As sites (1.4×10²¹ cm⁻³)", "HSE06": -0.086, "r²SCAN": -0.061, "TASK": -0.072, "LAK": -0.089}], "agreement": {"margin": 0.01, "all methods": {"on_each_member's_sign": {"agree": 4, "disagree": 0}, "on_each_pair's_order": {"agree": 4, "disagree": 0, "too_close_to_tell": 2}}, "TASK against r²SCAN": {"on_each_member's_sign": {"agree": 4, "disagree": 0}, "on_each_pair's_order": {"agree": 4, "disagree": 0, "too_close_to_tell": 2}, "mean_difference": -0.0152, "mean_absolute_difference_as_percent_of_the_mean_size": 25.0, "mean_absolute_difference_in_changes_between_members_as_percent_of_their_mean_size": 25.0}, "LAK against r²SCAN": {"on_each_member's_sign": {"agree": 4, "disagree": 0}, "on_each_pair's_order": {"agree": 4, "disagree": 0, "too_close_to_tell": 2}, "mean_difference": -0.0213, "mean_absolute_difference_as_percent_of_the_mean_size": 34.8, "mean_absolute_difference_in_changes_between_members_as_percent_of_their_mean_size": 31.8}, "HSE06 against r²SCAN": {"on_each_member's_sign": {"agree": 3, "disagree": 0}, "on_each_pair's_order": {"agree": 2, "disagree": 0, "too_close_to_tell": 1}, "mean_difference": -0.0293, "mean_absolute_difference_as_percent_of_the_mean_size": 43.8, "mean_absolute_difference_in_changes_between_members_as_percent_of_their_mean_size": 34.2}}}, {"quantity": "the Fermi level's depth into the valence band, in eV", "methods_and_checks": ["Plane-wave PAW calculations in VASP 6.6.1 (our patched build) of ordered supercells with the undoped lattice, on r²SCAN's structures (with rVV10 in a layered host), with no spin–orbit coupling. Our own script unfolds their bands onto the host's. The rise of the absorption edge, or of the Fermi level over the valence edge, missed our check: for 10 donors in oxides and GaN, HSE06's was always above the measured one, by a median of 0.24 eV, or 82%, and the meta-GGAs' by 0.23 to 0.29 eV. It had the right order in 39 of the 41 pairs of one lab's samples that differ by over 0.05 eV. Between two shapes of cell, for 120 donors and acceptors in r²SCAN, the dopant's effect on the Fermi level differed by a median of 0.006 eV (2% of its depth), and for one in ten by over 0.04 eV (9%). Its effect on the mass differed by under 4% of the mass for nine in ten."], "members": [{"member": "1.56% of the As sites (3.4×10²⁰ cm⁻³)", "r²SCAN": 0.138, "TASK": 0.144, "LAK": 0.135}, {"member": "3.12% of the As sites (6.9×10²⁰ cm⁻³)", "HSE06": 0.219, "r²SCAN": 0.213, "TASK": 0.223, "LAK": 0.207}, {"member": "3.7% of the As sites (8.1×10²⁰ cm⁻³)", "HSE06": 0.263, "r²SCAN": 0.25, "TASK": 0.26, "LAK": 0.244}, {"member": "6.25% of the As sites (1.4×10²¹ cm⁻³)", "HSE06": 0.322, "r²SCAN": 0.315, "TASK": 0.326, "LAK": 0.305}], "agreement": {"margin": 0.03, "all methods": {"on_each_member's_sign": {"agree": 4, "disagree": 0}, "on_each_pair's_order": {"agree": 6, "disagree": 0}}, "TASK against r²SCAN": {"on_each_member's_sign": {"agree": 4, "disagree": 0}, "on_each_pair's_order": {"agree": 6, "disagree": 0}, "mean_difference": 0.00925, "mean_absolute_difference_as_percent_of_the_mean_size": 4.0, "mean_absolute_difference_in_changes_between_members_as_percent_of_their_mean_size": 2.6}, "LAK against r²SCAN": {"on_each_member's_sign": {"agree": 4, "disagree": 0}, "on_each_pair's_order": {"agree": 6, "disagree": 0}, "mean_difference": -0.00625, "mean_absolute_difference_as_percent_of_the_mean_size": 2.7, "mean_absolute_difference_in_changes_between_members_as_percent_of_their_mean_size": 3.7}, "HSE06 against r²SCAN": {"on_each_member's_sign": {"agree": 3, "disagree": 0}, "on_each_pair's_order": {"agree": 3, "disagree": 0}, "mean_difference": 0.00867, "mean_absolute_difference_as_percent_of_the_mean_size": 3.3, "mean_absolute_difference_in_changes_between_members_as_percent_of_their_mean_size": 6.9}}}, {"quantity": "the holes' optical mass, in free electron masses", "methods_and_checks": ["Plane-wave PAW calculations in VASP 6.6.1 (our patched build) of ordered supercells with the undoped lattice, on r²SCAN's structures (with rVV10 in a layered host), with no spin–orbit coupling. Our own script unfolds their bands onto the host's. The masses missed our check against measured plasma energies: for 10 pairs of host and dopant, HSE06's median error was 32%, and the meta-GGAs' 19 to 34%. In HSE06, Mo in In₂O₃ got no mass, and counts as a miss. P in Ge was within 1%, Sn in In₂O₃ about 10% too light, C in GaAs 45% too heavy, and Nb in SrTiO₃ 65% too light. Two labs' masses for Al in ZnO themselves differ by a factor of 1.8. Between two shapes of cell, for 120 donors and acceptors in r²SCAN, the dopant's effect on the Fermi level differed by a median of 0.006 eV (2% of its depth), and for one in ten by over 0.04 eV (9%). Its effect on the mass differed by under 4% of the mass for nine in ten."], "members": [{"member": "1.56% of the As sites (3.4×10²⁰ cm⁻³)", "r²SCAN": 0.399, "TASK": 0.391, "LAK": 0.419}, {"member": "3.12% of the As sites (6.9×10²⁰ cm⁻³)", "HSE06": 0.39, "r²SCAN": 0.398, "TASK": 0.389, "LAK": 0.416}, {"member": "3.7% of the As sites (8.1×10²⁰ cm⁻³)", "HSE06": 0.395, "r²SCAN": 0.405, "TASK": 0.397, "LAK": 0.424}, {"member": "6.25% of the As sites (1.4×10²¹ cm⁻³)", "HSE06": 0.407, "r²SCAN": 0.417, "TASK": 0.408, "LAK": 0.434}], "agreement": {"margin": 0.03, "all methods": {"on_each_member's_sign": {"agree": 4, "disagree": 0}, "on_each_pair's_order": {"agree": 0, "disagree": 0, "too_close_to_tell": 6}}, "TASK against r²SCAN": {"on_each_member's_sign": {"agree": 4, "disagree": 0}, "on_each_pair's_order": {"agree": 0, "disagree": 0, "too_close_to_tell": 6}, "mean_difference": -0.0085, "mean_absolute_difference_as_percent_of_the_mean_size": 2.1, "mean_absolute_difference_in_changes_between_members_as_percent_of_their_mean_size": null}, "LAK against r²SCAN": {"on_each_member's_sign": {"agree": 4, "disagree": 0}, "on_each_pair's_order": {"agree": 0, "disagree": 0, "too_close_to_tell": 6}, "mean_difference": 0.0185, "mean_absolute_difference_as_percent_of_the_mean_size": 4.6, "mean_absolute_difference_in_changes_between_members_as_percent_of_their_mean_size": null}, "HSE06 against r²SCAN": {"on_each_member's_sign": {"agree": 3, "disagree": 0}, "on_each_pair's_order": {"agree": 0, "disagree": 0, "too_close_to_tell": 3}, "mean_difference": -0.00933, "mean_absolute_difference_as_percent_of_the_mean_size": 2.3, "mean_absolute_difference_in_changes_between_members_as_percent_of_their_mean_size": null}}}, {"quantity": "the holes' optical mass over that of the undoped host's rigid bands with as many, less one, in %", "methods_and_checks": ["Plane-wave PAW calculations in VASP 6.6.1 (our patched build) of ordered supercells with the undoped lattice, on r²SCAN's structures (with rVV10 in a layered host), with no spin–orbit coupling. Our own script unfolds their bands onto the host's. Between two shapes of cell, for 120 donors and acceptors in r²SCAN, the dopant's effect on the Fermi level differed by a median of 0.006 eV (2% of its depth), and for one in ten by over 0.04 eV (9%). Its effect on the mass differed by under 4% of the mass for nine in ten."], "members": [{"member": "1.56% of the As sites (3.4×10²⁰ cm⁻³)", "r²SCAN": 3.0, "TASK": 4.0, "LAK": 4.0}, {"member": "3.12% of the As sites (6.9×10²⁰ cm⁻³)", "HSE06": -2.0, "r²SCAN": -1.0, "TASK": -1.0, "LAK": -1.0}, {"member": "3.7% of the As sites (8.1×10²⁰ cm⁻³)", "HSE06": -2.0, "r²SCAN": -1.0, "TASK": 0.0, "LAK": 0.0}, {"member": "6.25% of the As sites (1.4×10²¹ cm⁻³)", "HSE06": -4.0, "r²SCAN": -3.0, "TASK": -3.0, "LAK": -3.0}], "agreement": {"margin": 8.0, "all methods": {"on_each_member's_sign": {"agree": 0, "disagree": 0, "too_close_to_tell": 4}, "on_each_pair's_order": {"agree": 0, "disagree": 0, "too_close_to_tell": 6}}, "TASK against r²SCAN": {"on_each_member's_sign": {"agree": 0, "disagree": 0, "too_close_to_tell": 4}, "on_each_pair's_order": {"agree": 0, "disagree": 0, "too_close_to_tell": 6}, "mean_difference": 0.5, "mean_absolute_difference_as_percent_of_the_mean_size": null, "mean_absolute_difference_in_changes_between_members_as_percent_of_their_mean_size": null}, "LAK against r²SCAN": {"on_each_member's_sign": {"agree": 0, "disagree": 0, "too_close_to_tell": 4}, "on_each_pair's_order": {"agree": 0, "disagree": 0, "too_close_to_tell": 6}, "mean_difference": 0.5, "mean_absolute_difference_as_percent_of_the_mean_size": null, "mean_absolute_difference_in_changes_between_members_as_percent_of_their_mean_size": null}, "HSE06 against r²SCAN": {"on_each_member's_sign": {"agree": 0, "disagree": 0, "too_close_to_tell": 3}, "on_each_pair's_order": {"agree": 0, "disagree": 0, "too_close_to_tell": 3}, "mean_difference": -1.0, "mean_absolute_difference_as_percent_of_the_mean_size": null, "mean_absolute_difference_in_changes_between_members_as_percent_of_their_mean_size": null}}}, {"quantity": "the rise of the vertical absorption edge with holes, at the undoped lattice, in eV", "methods_and_checks": ["Plane-wave PAW calculations in VASP 6.6.1 (our patched build) of ordered supercells with the undoped lattice, on r²SCAN's structures (with rVV10 in a layered host), with no spin–orbit coupling. Our own script unfolds their bands onto the host's. None of these functionals has the carriers' dynamical screening, which narrows a real doped crystal's gap, and only the hybrid has part of their exchange. The rise of the absorption edge, or of the Fermi level over the valence edge, missed our check: for 10 donors in oxides and GaN, HSE06's was always above the measured one, by a median of 0.24 eV, or 82%, and the meta-GGAs' by 0.23 to 0.29 eV. It had the right order in 39 of the 41 pairs of one lab's samples that differ by over 0.05 eV."], "members": [{"member": "1.56% of the As sites (3.4×10²⁰ cm⁻³)", "r²SCAN": 0.217, "TASK": 0.205, "LAK": 0.191}, {"member": "3.12% of the As sites (6.9×10²⁰ cm⁻³)", "HSE06": 0.331, "r²SCAN": 0.352, "TASK": 0.33, "LAK": 0.313}, {"member": "3.7% of the As sites (8.1×10²⁰ cm⁻³)", "HSE06": 0.345, "r²SCAN": 0.373, "TASK": 0.353, "LAK": 0.329}, {"member": "6.25% of the As sites (1.4×10²¹ cm⁻³)", "HSE06": 0.523, "r²SCAN": 0.543, "TASK": 0.526, "LAK": 0.483}], "agreement": {"margin": 0.03, "all methods": {"on_each_member's_sign": {"agree": 4, "disagree": 0}, "on_each_pair's_order": {"agree": 5, "disagree": 0, "too_close_to_tell": 1}}, "TASK against r²SCAN": {"on_each_member's_sign": {"agree": 4, "disagree": 0}, "on_each_pair's_order": {"agree": 5, "disagree": 0, "too_close_to_tell": 1}, "mean_difference": -0.0178, "mean_absolute_difference_as_percent_of_the_mean_size": 4.8, "mean_absolute_difference_in_changes_between_members_as_percent_of_their_mean_size": 3.3}, "LAK against r²SCAN": {"on_each_member's_sign": {"agree": 4, "disagree": 0}, "on_each_pair's_order": {"agree": 5, "disagree": 0, "too_close_to_tell": 1}, "mean_difference": -0.0423, "mean_absolute_difference_as_percent_of_the_mean_size": 11.4, "mean_absolute_difference_in_changes_between_members_as_percent_of_their_mean_size": 10.7}, "HSE06 against r²SCAN": {"on_each_member's_sign": {"agree": 3, "disagree": 0}, "on_each_pair's_order": {"agree": 2, "disagree": 0, "too_close_to_tell": 1}, "mean_difference": -0.023, "mean_absolute_difference_as_percent_of_the_mean_size": 5.4, "mean_absolute_difference_in_changes_between_members_as_percent_of_their_mean_size": 4.2}}}, {"quantity": "the lattice's mean linear strain over the dopants' density, in Å³", "methods_and_checks": ["r²SCAN in VASP 6.6.1 (our patched build): the stress of an ordered supercell, relaxed at the undoped lattice, over the host's stiffness. Against measured lattices, for 17 dopants in Si, Ge, diamond, GaAs, GaSb and two oxides, the median error in the strain over the dopants' density was 0.25 Å³, or 9%, with every sign right, which passed our check. In those oxides, Nb's in SrTiO₃ was 1% too large, and Sn's in In₂O₃ 37% too small. It has no layered host."], "members": [{"member": "1.56% of the As sites (3.4×10²⁰ cm⁻³)", "r²SCAN": 0.3}, {"member": "3.12% of the As sites (6.9×10²⁰ cm⁻³)", "r²SCAN": 0.34}, {"member": "3.7% of the As sites (8.1×10²⁰ cm⁻³)", "r²SCAN": 0.33}, {"member": "6.25% of the As sites (1.4×10²¹ cm⁻³)", "r²SCAN": 0.3}]}]}